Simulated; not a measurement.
{"formula": "Ca4Mg3", "space_group": "R-3", "property": "optical response and colour of a metal", "method": {"name": "r²SCAN", "program": "dft", "known_error": "In our tests on 21 metals, its reflectance near 633 nm missed the measured one by 4 percentage points in the median, but by 19 to 28 in copper, TiN and AuAl₂, and in an earlier test by 38 in VN."}, "notes": ["The spectrum is that of independent particles, without local fields or spin–orbit coupling. The free electrons' damping isn't calculated, but taken as 0.1 eV. The transitions between bands are smeared by 0.1 eV, and their lifetimes, which would smooth peaks and dips, are left out.", "A reflectance is a flat surface's at normal incidence, and the colour is that of its mirror reflection in daylight. They and ε are means over polarisations. The film is free-standing and has that mean ε, and the sunlight is AM1.5G. The sphere is far smaller than the wavelength, and a value for a range is a mean over photon energy. The dip is the lowest clear local minimum from 390 to 750 nm, and its place is only rough.", "The lowest plasmon is taken as the first energy at which ε₁ rises through zero with an ε₂ under 2, or under 5 if that zero is sharp. The strongest peak of energy loss can lie far higher. Over 8 eV ε₁ often grazes zero, so the plasmon can be many eV wide, and another zero could have counted. Its energy hasn't been tested against measurement."], "structure": {"cell": {"a": 15.079, "c": 7.01}, "sites": [["Ca", "3a", 0, 0, 0], ["Ca", "3b", 0, 0, 0.5], ["Ca", "18f", 0.0507, 0.2488, 0.1722], ["Mg", "18f", 0.0486, 0.2325, 0.6768]], "relaxed_in": "r²SCAN", "starting_structure": "a calculated one from the Alexandria database"}, "values": {"unscreened_plasma_energy_of_free_electrons_eV": 3.64, "polarisation_of_plasmon_and_onset": "none, as they are those of the mean ε", "lowest_plasmon_eV": 9.48, "interband_onset_eV": null, "reflectance_percent": {"450 nm": 57, "550 nm": 61, "633 nm": 71, "650 nm": 73}, "permittivity_at_633_nm": {"ε1": -8.1, "ε2": 5.5}, "dip_in_reflectance": {"wavelength_nm": 390, "reflectance_percent": 51}, "interband_ε2": {"0.5 eV": 59, "0.75 eV": 36, "1 eV": 19, "1.25 eV": 12, "1.5 eV": 8.6, "2 eV": 5.4, "3 eV": 4.2, "5 eV": 2.6}, "plasmonic_quality_−ε1/ε2_at_633_nm": 1.5, "colour_CIELAB": {"L*": 83, "a*": 3, "b*": 5, "C*": 6}, "sunlight_absorbed_by_an_opaque_piece_percent": 26, "daylight_through_a_10_nm_film_percent": 52, "width_of_hyperbolic_range_eV": 0.0, "absorption_of_a_small_sphere_in_water_um2_per_um3": {"400 to 700 nm": 46, "700 to 1350 nm": 4.6}, "mean_interband_ε2_from_800_to_2500_nm": 24}, "ground_state": {"method": "r²SCAN", "program": "dft", "energy_above_hull_meV_per_atom": 35, "magnetic_order": "none"}, "notes_on_the_results": {"notes": ["The free electrons' plasma energy is 3.64 eV (3.6 across c and 3.7 along c). With the transitions between bands, the lowest plasmon lies at 9.48 eV, where the mean ε₁ rises through zero and ε₂, with the free electrons' part, is 0.15.", "Up to 8 eV, the mean ε₂ of the transitions between bands has a local peak of 2.7 at 5.2 eV. It is already over 1 at 0.3 eV, the lowest energy that is looked at, so no onset is given. A clear window, in which it stays under 1 just above the plasmon, is looked for only where the plasmon lies under 5 eV.", "Between 0.5 and 5 eV, a small sphere of it in water absorbs with its most prominent peak at 3.92 eV, where its cross-section for each volume is 137 μm² per μm³ and ε is −2.5 + 2.6i. The sphere's plasmon needs ε₁ near −3.5 and a small ε₂."]}, "run_times": {"this_property": ["r²SCAN single point with independent-particle optics (14 atoms, 135 k-points, 235 bands, k·p interpolation between the k-points): 47 s on 16 vCPUs (AMD EPYC)."]}}